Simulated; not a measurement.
{"formula": "Pb2Mn(BO3)2", "space_group": "C2/m", "property": "band gap", "method": {"name": "HSE06, without phonons or spin–orbit coupling, but for the values that name the coupling", "program": "dft", "known_error": "In our tests on 44 magnetic insulators of 3d metals, HSE06 missed the measured gap, mostly an edge of absorption, by 0.7 eV on average, and was usually too wide."}, "notes": ["Whether the gap is direct is judged in the zone of the magnetic cell, which is twice as large as the crystal's primitive cell and folds its bands.", "Excitations within a partly filled d shell can absorb light far below this gap.", "That is with the moments along c, and is only an estimate, since a magnet's band edges may be other states in the two methods.", "The remaining notes are on the crystal's structure and ground state.", "r²SCAN+U can choose the wrong magnetic order, or give one to a crystal that really has none."], "structure": {"cell": {"a": 9.237, "b": 5.272, "c": 6.306, "beta": 118.15}, "sites": [["Pb", "4i", 0.2083, 0, 0.6879], ["Mn", "2a", 0, 0, 0], ["B", "4i", 0.444, 0, 0.2333], ["O", "4i", 0.2778, 0, 0.1529], ["O", "8j", 0.0303, 0.2749, 0.2697]], "relaxed_in": "r²SCAN+U (U = 1.7 eV on Mn)", "starting_structure": "a calculated one from the Alexandria database"}, "values": {"band_gap_eV": 3.02, "gap_type": "indirect, but nearly direct", "least_direct_gap_eV": 3.05, "band_gap_with_spin_orbit_eV": 2.71, "sizes_of_the_largest_moments_within_atomic_spheres_μB": {"Mn": 4.26}}, "ground_state": {"method": "r²SCAN+U", "program": "dft", "energy_above_hull_meV_per_atom": 24, "band_gap_eV": 2.24, "band_gap_with_spin_orbit_eV": 1.93, "magnetic_order": "antiferromagnetic"}, "notes_on_the_results": {"notes": ["The gap with spin–orbit coupling is HSE06's, less the 0.31 eV that the coupling takes from the gap in r²SCAN+U on this structure."]}, "run_times": {"this_property": ["HSE06 single point with band energies (22 atoms, 36 k-points, bands at 7 k-points, spin-polarised): 78 s on 16 vCPUs (Intel Xeon)."]}}